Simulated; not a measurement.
{"title": "The residual resistivity of YSi (CrB type) with Si on sites of Y, 6.2 for each 100 of all its sites, which is 12% of its Y sites", "composition, at.%": {"Y": 43.8, "Si": 56.2}, "the perfect crystal": "YSi (CrB type), Cmcm (63)", "series": ["The residual resistivity of YSi (CrB type) with Si on sites of Y", "The residual resistivity of YSi (CrB type) with defects, about 6 for each 100 of all the crystal's sites", "The residual resistivity of silicides with Si on sites of the other element, about 6 for each 100 of all the crystal's sites"], "method": "The Kubo–Greenwood formula, summed by our own script on the levels and velocities of plane-wave PAW DFT in VASP 6.6.1, in r²SCAN, PBEsol and LDA, all on structures that PBEsol relaxed at 400 eV on 2×2×2 k-points. Each method has one self-consistent run on each cell, on 8 other inequivalent k-points, at 400 eV, with a Gaussian smearing of 0.1 eV and the PBE PAW datasets Si and Y_sv. The runs have no spin, and no moments were tried. A periodic cell conducts perfectly by itself, so each one's conductivity, as a mean over directions, was summed with an added scattering rate η of 0.1 to 0.5 eV (a Lorentzian's half width), and fitted to 1/(ρ + aη) + cη. The result is the cells' mean ρ, and the extrapolation is our own. The atoms are at rest, so it leaves out phonons, as well as grain boundaries, surfaces, spin–orbit coupling and localisation beyond the cell.", "structures found by": "Three supercells of different shapes each had 96 Y and 96 Si sites. In each, 12 random Y atoms were replaced by Si. Each cell was shaken and relaxed on the learned potential PET-MAD, and PBEsol then relaxed its atoms and its cell. The disorder is frozen in, and wasn't annealed. We didn't calculate whether the crystal would hold so much, or would hold it in this form, so a real film may instead have other defects, clusters or a second phase.", "our tests": "We compared about 680 of our results with about 3 defects for each 100 sites, in PBEsol, with the dilute limit by another method and program, which they needn't match exactly. In hosts with ample carriers, about 530 defects with no spin gave a median of 0.99 times that limit, with four fifths between 0.78 and 1.22 times, and all between 0.3 and 2.5. Another 70 weak scatterers, whose limit is under 5 µΩ·cm, gave 0.8 to 2.3 times, and 34 that were run with spin 0.2 to 1.9. In semimetals and other hosts with few carriers, 46 gave 0.1 to 3.3 times. That leaves out the cases that we call unresolved and ten whose guests lay in another place, and no larger amount was compared. The functionals share these errors, so their spread is no bound on them.", "lab check": "This method narrowly passed its lab check on crystals. r²SCAN (or PBEsol, for three with moments) was off by a factor of 1.32 on average, where our limit for passing is 1.35, against the measured residual resistivities of 21 crystals with 2 to 26% of vacancies or solutes. It gave 0.6 to 1.3 times the measured value, but 3.5 times for one nitride whose perfect crystal is unstable. It put in the right order all ten pairs that differ only in amount, and whose measured values differ by over 20%. None had interstitials or exchanged atoms, and none was of NiAl, TiN, Ru, Mo, Rh or Ir.", "doubts": ["Some of these results are doubtful; see the notes after them."], "results": {"r²SCAN": {"the residual resistivity, in µΩ·cm": 148, "the same from each cell alone, µΩ·cm": [159, 150, 136], "the same from η of 0.2 to 0.6 eV, µΩ·cm": 159, "the same for the perfect crystal, which should give zero, µΩ·cm": 1.8, "states at the Fermi level, per eV and atom": 0.46, "the perfect crystal's states there": 0.46}, "PBEsol": {"the residual resistivity, in µΩ·cm": 141, "the same from each cell alone, µΩ·cm": [148, 136, 138], "the same from η of 0.2 to 0.6 eV, µΩ·cm": 151, "the same for the perfect crystal, which should give zero, µΩ·cm": 3.0, "states at the Fermi level, per eV and atom": 0.52, "the perfect crystal's states there": 0.51}, "LDA": {"the residual resistivity, in µΩ·cm": 142, "the same from each cell alone, µΩ·cm": [150, 138, 139], "the same from η of 0.2 to 0.6 eV, µΩ·cm": 153, "the same for the perfect crystal, which should give zero, µΩ·cm": 3.2, "states at the Fermi level, per eV and atom": 0.53, "the perfect crystal's states there": 0.51}}, "the methods' range, as % of their mean": 5, "the resistivity over the number of defects for each 100 of all the sites, µΩ·cm": {"r²SCAN": 24, "PBEsol": 23, "LDA": 23}, "each element's rough share of the states at the Fermi level within the atoms' spheres, in r²SCAN, %": {"Y": 81, "Si": 19}, "the relaxed cells, in PBEsol": {"density, g/cm³": 4.37, "the perfect crystal's density, g/cm³": 4.61, "swelling over the perfect crystal with as many sites, % by volume (unsure by 0.5 points or more)": -1.3, "the largest principal strain of any cell against the perfect crystal, at equal volumes, % (unsure by up to 2 points)": 1.3, "rms move of the atoms from their sites, Å": 0.32, "shortest and typical distance from an atom of the first element to the nearest of the second, Å": {"Y–Y": [3.39, 3.5], "Y–Si": [2.77, 2.89], "Si–Si": [2.25, 2.44]}}, "the first cell": {"vectors, Å": [[-14.8, 5.221, -0.051], [-4.216, -10.297, -11.235], [-4.224, -10.538, 11.461]], "atoms, Å": [["Si", -12.69, -4.45, -8.45], ["Si", -17.02, -16.55, 1.07], ["Si", -14.81, -9.58, -0.88], ["Si", -14.9, -11.15, -2.85], ["Si", -14.77, -13.68, 0.43], ["Si", -14.81, -9.65, 2.96], ["Si", -14.8, -11.12, 1.01], ["Si", -14.74, -9.69, 6.83], ["Si", -14.82, -11.21, 4.85], ["Si", -12.79, -1.65, -5.66], ["Si", -12.74, -4.38, -4.51], ["Si", -12.73, -5.9, -6.49], ["Si", -12.67, -4.48, -0.86], ["Si", -12.63, -6.01, -2.72], ["Si", -12.69, -4.47, 2.94], ["Si", -12.68, -6.02, 1.05], ["Si", -16.98, -12.39, -3.96], ["Si", -12.67, -4.55, 6.74], ["Si", -12.74, -6.03, 4.82], ["Si", -16.8, -14.84, -0.64], ["Si", -12.67, -6.05, 8.64], ["Si", -10.59, 3.14, -0.34], ["Si", -10.69, 0.66, -0.97], ["Si", -11.51, -1.2, -3.74], ["Si", -14.8, -9.52, -8.35], ["Si", -10.73, -0.81, 1.03], ["Si", -9.74, -3.99, 4.69], ["Si", -14.8, -9.48, -4.61], ["Si", -14.86, -11.01, -6.47], ["Si", -12.76, -14.93, 3.07], ["Si", -12.67, -16.47, 1.2], ["Si", -10.58, -9.6, -4.63], ["Si", -10.59, -11.12, -6.55], ["Si", -10.6, -9.65, -0.83], ["Si", -10.61, -11.2, -2.75], ["Si", -10.62, -9.66, 2.96], ["Si", -10.62, -11.25, 1.07], ["Si", -10.59, -9.63, 6.77], ["Si", -10.62, -11.25, 4.86], ["Si", -6.29, 0.85, -0.89], ["Si", -10.56, -11.19, 8.68], ["Si", -8.46, -4.36, -4.63], ["Si", -8.48, -5.96, -6.53], ["Si", -9.46, -1.45, -1.01], ["Si", -8.4, -4.53, -0.79], ["Si", -8.47, -5.98, -2.75], ["Si", -8.18, -4.47, 2.73], ["Si", -8.48, -6.11, 1.03], ["Si", -8.32, -4.53, 6.73], ["Si", -8.3, -6.1, 4.76], ["Si", -12.72, -14.82, -0.7], ["Si", -8.44, -6.09, 8.62], ["Si", -4.33, -4.36, -0.85], ["Si", -10.67, -9.57, -8.44], ["Si", -6.37, -0.81, 0.89], ["Si", -8.41, -14.83, -0.66], ["Si", -8.44, -16.36, -2.61], ["Si", -8.44, -14.94, 3.05], ["Si", -8.45, -16.46, 1.18], ["Si", -4.24, -4.32, -4.59], ["Si", -4.22, -5.91, -6.48], ["Si", -6.34, -9.54, -4.57], ["Si", -6.24, -11.1, -6.45], ["Si", -6.36, -9.56, -0.8], ["Si", -6.37, -11.13, -2.7], ["Si", -6.44, -13.46, 0.79], ["Si", -6.35, -9.69, 2.98], ["Si", -6.37, -11.07, 1.06], ["Si", -6.36, -9.66, 6.69], ["Si", -6.38, -11.25, 4.82], ["Si", -6.34, -13.58, 7.71], ["Si", -6.33, -9.68, 10.55], ["Si", -6.36, -11.16, 8.59], ["Si", -2.07, -3.82, -1.64], ["Si", -4.28, -5.94, -2.77], ["Si", -7.77, -11.61, -8.39], ["Si", -4.38, -8.22, 0.66], ["Si", -4.27, -4.56, 2.96], ["Si", -4.19, -5.83, 0.98], ["Si", -8.44, -14.76, -4.53], ["Si", -4.2, -6.1, 4.81], ["Si", -6.21, -9.49, -8.36], ["Si", -1.99, -0.73, 0.95], ["Si", -19.07, -9.66, -0.77], ["Si", -18.97, -11.2, -2.75], ["Si", -19.03, -9.72, 2.93], ["Si", -18.98, -11.27, 1.08], ["Si", -19.08, -9.58, 6.8], ["Si", -19.0, -11.23, 4.88], ["Si", -16.92, -4.36, -4.58], ["Si", -16.9, -5.93, -6.52], ["Si", -17.32, -4.31, -0.43], ["Si", -17.04, -5.96, -2.66], ["Si", -16.9, -4.54, 2.93], ["Si", -16.89, -6.11, 1.09], ["Si", -16.92, -4.47, 6.7], ["Si", -16.91, -6.06, 4.82], ["Si", -21.16, -14.81, -0.78], ["Si", -16.93, -6.04, 8.6], ["Si", -15.72, -3.83, -2.29], ["Si", -14.72, 0.79, -0.85], ["Si", -14.71, -0.6, -2.85], ["Si", -14.83, 0.75, 2.88], ["Si", -14.8, -0.83, 0.99], ["Si", -19.11, -9.55, -4.59], ["Si", -14.85, -0.78, 4.77], ["Si", -16.88, -4.34, -8.41], ["Si", -16.87, -5.9, -10.4], ["Y", -16.82, -12.03, 2.89], ["Y", -8.55, 1.32, 0.87], ["Y", -14.81, -6.59, -0.91], ["Y", -14.78, -14.09, -2.66], ["Y", -14.79, -6.73, 2.96], ["Y", -14.82, -6.75, 6.74], ["Y", -10.66, -3.64, -6.44], ["Y", -12.69, -8.86, -6.5], ["Y", -12.75, -1.53, -1.01], ["Y", -12.68, -8.92, -2.73], ["Y", -12.71, -1.54, 2.93], ["Y", -12.69, -8.97, 1.06], ["Y", -12.7, -8.99, 4.86], ["Y", -16.88, -11.91, -0.85], ["Y", -12.71, -9.02, 8.79], ["Y", -10.47, -3.71, -2.65], ["Y", -14.84, -6.61, -8.44], ["Y", -10.57, -3.72, 0.98], ["Y", -14.84, -6.49, -4.5], ["Y", -12.78, -11.99, 2.95], ["Y", -8.43, -8.97, -10.17], ["Y", -10.57, -6.63, -4.63], ["Y", -6.31, -3.79, 4.77], ["Y", -10.57, -6.7, -0.84], ["Y", -10.54, -14.12, -2.58], ["Y", -10.55, -6.57, 3.02], ["Y", -10.59, -14.19, 1.19], ["Y", -10.53, -6.61, 6.64], ["Y", -10.57, -14.21, 4.92], ["Y", -14.75, -17.03, -0.69], ["Y", -6.45, -3.61, -2.69], ["Y", -12.72, -11.91, 6.83], ["Y", -8.46, -9.01, -6.6], ["Y", -8.47, -8.93, -2.7], ["Y", -8.54, -1.58, 2.84], ["Y", -8.53, -9.0, 1.09], ["Y", -12.73, -11.91, -4.71], ["Y", -8.48, -8.99, 4.8], ["Y", -12.75, -11.88, -0.86], ["Y", -8.44, -8.99, 8.65], ["Y", -10.63, -6.58, -8.46], ["Y", -8.47, -11.88, -0.79], ["Y", -4.25, -9.0, 8.63], ["Y", -8.44, -11.98, 2.91], ["Y", -8.39, -19.36, 1.18], ["Y", -8.5, -11.9, 6.76], ["Y", -4.18, -8.86, -6.43], ["Y", -6.38, -6.62, -4.62], ["Y", -6.4, -14.03, -6.5], ["Y", -6.33, -6.62, -0.84], ["Y", -6.36, -14.1, -2.56], ["Y", -6.24, -6.76, 2.8], ["Y", -6.3, -6.74, 6.71], ["Y", -6.33, -14.22, 4.89], ["Y", -10.57, -17.07, -0.69], ["Y", -4.13, -1.47, -0.93], ["Y", -4.24, -8.88, -2.6], ["Y", -8.46, -11.83, -4.62], ["Y", -4.22, -9.03, 4.81], ["Y", -6.34, -6.6, -8.39], ["Y", -2.14, -3.66, 1.14], ["Y", -19.11, -6.66, -0.78], ["Y", -18.99, -14.18, -2.58], ["Y", -19.09, -6.74, 2.86], ["Y", -19.05, -14.24, 1.1], ["Y", -19.03, -6.67, 6.68], ["Y", -14.75, -3.64, -6.49], ["Y", -16.88, -1.37, -4.56], ["Y", -16.94, -8.91, -6.44], ["Y", -16.89, -1.43, -0.95], ["Y", -16.96, -8.93, -2.73], ["Y", -16.96, -1.57, 2.8], ["Y", -16.89, -8.99, 1.06], ["Y", -16.95, -1.53, 6.67], ["Y", -16.93, -9.05, 4.88], ["Y", -21.12, -11.84, -0.78], ["Y", -12.63, 1.55, -2.79], ["Y", -14.91, 3.71, -1.04], ["Y", -18.96, -6.57, -8.45], ["Y", -14.8, -3.78, 1.01], ["Y", -19.03, -6.61, -4.62], ["Y", -14.79, -3.74, 4.86], ["Y", -21.11, -11.9, 2.99], ["Y", -12.67, 1.46, 0.99]]}, "notes_on_the_results": {"doubts": ["In the relaxation up to 16 of a cell's atoms on sites moved by over 0.6 Å, so many of its defects may have changed their form, and the name says only how they began."]}, "run_times": ["relaxations with the learned potential PET-MAD, and not DFT, 4 runs (192 atoms): 22 to 615 s each on 4 vCPUs (Intel Xeon).", "PBEsol relaxation, in VASP, 9 runs (192 atoms): 565 to 10,300 s each on 32 vCPUs (AMD EPYC).", "r²SCAN single point with optical matrix elements, in VASP, 6 runs (192 atoms): 2,375 to 5,478 s each on 32 vCPUs (AMD EPYC, Intel Xeon).", "PBEsol single point with optical matrix elements, in VASP, 6 runs (192 atoms): 2,119 to 3,672 s each on 32 vCPUs (AMD EPYC, Intel Xeon).", "LDA single point with optical matrix elements, in VASP, 6 runs (192 atoms): 1,990 to 3,376 s each on 32 vCPUs (AMD EPYC, Intel Xeon)."]}